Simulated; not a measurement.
{"material": "amorphous Al₈₀Y₂₀ oxide", "nominal_atomic_percent": {"Al": 32.0, "O": 60.0, "Y": 8.0}, "how_its_cells_were_made": "The learned potential PET-MAD-S 1.6 cooled 6 melts of about 100 atoms (starting temperature 3400 to 3900 K) at 75 to 85 K/ps, with its pressure corrected to DFT's, to 45% of their starting temperature, and then to 300 K in a few ps. VASP, in r²SCAN+rVV10 without spin, then relaxed each glass's atoms and volume at 0 K. Springs kept the hot anions from pairing. So fast a quench leaves more disorder than a real glass has, and the composition may really crystallise or unmix.", "cell": "Number 6 of 6. One cell's values scatter about the glass's.", "atoms_in_the_cell": {"Al": 32, "O": 60, "Y": 8}, "structure": {"method": "A learned potential's quench, last relaxed in r²SCAN+rVV10 by our DFT code.", "cubic_cell_side_angstrom": 10.467, "positions_angstrom": {"Al": [[4.18, 8.2, 7.14], [9.9, 3.44, 10.2], [1.12, 4.27, 2.05], [3.65, 7.82, 4.05], [7.1, 4.75, 8.84], [9.36, 0.5, 1.54], [9.89, 9.71, 9.51], [1.2, 5.67, 9.22], [10.17, 7.84, 7.67], [9.92, 4.05, 4.16], [8.63, 0.11, 6.99], [3.06, 6.53, 1.19], [4.23, 1.72, 4.51], [8.07, 1.81, 9.34], [6.22, 6.63, 0.71], [6.34, 10.39, 2.83], [9.13, 1.06, 3.97], [4.49, 4.03, 1.93], [4.73, 9.45, 10.36], [0.42, 3.17, 7.22], [7.59, 7.5, 3.34], [3.95, 4.27, 9.54], [6.29, 8.45, 5.52], [5.18, 1.69, 0.49], [7.9, 3.25, 6.25], [8.21, 6.12, 6.01], [3.06, 4.69, 4.24], [2.15, 8.81, 9.01], [6.76, 2.8, 3.53], [1.64, 1.58, 3.04], [1.79, 6.09, 6.47], [3.09, 2.69, 6.87]], "O": [[6.36, 1.76, 9.67], [8.02, 0.43, 2.69], [1.57, 5.39, 4.85], [8.34, 0.05, 8.92], [5.1, 9.2, 8.49], [3.2, 8.47, 10.39], [2.75, 4.98, 2.31], [6.06, 3.09, 1.94], [1.15, 7.36, 8.72], [9.67, 3.31, 5.95], [8.24, 3.6, 9.44], [10.18, 5.12, 2.59], [9.51, 0.38, 5.47], [1.54, 1.93, 6.63], [5.39, 0.13, 1.37], [0.68, 7.49, 6.19], [9.3, 5.55, 4.86], [7.23, 6.19, 9.78], [1.25, 7.11, 1.46], [9.13, 1.78, 0.38], [1.05, 4.87, 7.6], [9.86, 9.49, 0.85], [2.67, 0.91, 4.3], [9.21, 8.01, 3.07], [9.31, 8.03, 9.37], [6.03, 8.29, 0.22], [1.03, 3.17, 3.51], [1.18, 10.11, 9.68], [0.93, 3.19, 0.73], [4.11, 0.65, 9.8], [6.57, 3.6, 5.1], [6.5, 8.89, 3.7], [7.03, 6.86, 4.92], [4.02, 3.1, 0.47], [3.99, 3.25, 3.54], [8.62, 7.34, 7.1], [5.83, 7.35, 7.01], [4.81, 5.62, 1.04], [3.69, 7.86, 2.29], [2.73, 9.29, 7.43], [8.59, 2.75, 3.72], [0.06, 2.52, 8.79], [2.34, 0.92, 1.6], [0.06, 0.73, 2.92], [3.1, 3.08, 8.55], [7.75, 1.81, 7.29], [7.54, 4.84, 7.08], [5.83, 1.23, 3.92], [7.08, 9.71, 6.59], [3.36, 6.62, 7.07], [4.37, 1.62, 6.29], [10.25, 5.23, 10.12], [4.14, 6.13, 4.39], [1.98, 8.62, 4.07], [3.44, 4.07, 5.92], [10.19, 9.65, 7.55], [2.74, 5.51, 10.05], [4.49, 8.72, 5.38], [5.37, 4.56, 8.56], [7.4, 6.51, 1.96]], "Y": [[1.39, 10.1, 5.86], [5.57, 0.76, 7.86], [1.88, 9.22, 1.75], [2.07, 1.68, 10.0], [9.48, 6.96, 0.91], [0.37, 6.99, 3.94], [5.2, 5.35, 6.26], [7.14, 8.16, 8.65]]}}, "density": {"method": "The volume that VASP's r²SCAN+rVV10 gave after the learned potential's quench.", "known_error": "It was 4% from the measured density (root mean square) in 45 oxide glasses and dense films.", "g_per_cm3": 3.67}, "thermal_conductivity": {"method": "Calculated by the harmonic theory of Allen and Feldman, in r²SCAN+rVV10 without spin, by our plane-wave PAW DFT code. That relaxed the cell's atoms again at its volume, to 0.003 eV/Å, and found its force constants by perturbation theory, at 500 eV and Γ. They were interpolated to 4×4×4 wavevectors, with the long-ranged forces of the Born charges. A mode's diffusivity sums its couplings to the others by the heat flux, and we gave that sum's delta function a Gaussian's standard deviation of 1.4 meV, which is four spacings of the lower half of the modes. The modes have Bose–Einstein statistics, and the structure is frozen at every temperature. Anharmonicity, the long free paths of sound waves, any electrons' heat and a film's interfaces are left out.", "known_error": "It usually reads low, and it failed its check on films. For about 55 bulk oxide glasses at room temperature, it gave a median 0.8 of the measured value, and 0.65 to 1.1 for eight in ten. About a quarter of those were measured as diffusivities, which we multiplied by our own heat capacities. For 19 oxide and nitride films the median was 0.8 too, but that range was 0.5 to 1.6, and it predicted the changes between one laboratory's films no better than assuming none. In–Zn and In–Ga–Zn oxides read 0.45 to 0.75, and no oxide of Hf or Zr could be checked. Other temperatures are nearly unchecked, and the cold values can be much lower still, as Si₃N₄'s was at 100 K.", "at_300_k_w_per_m_k": 1.25, "along_x_y_and_z_at_300_k_w_per_m_k": [1.27, 1.12, 1.36], "by_temperature_w_per_m_k": {"100 K": 0.506, "150 K": 0.776, "200 K": 0.983, "250 K": 1.14, "300 K": 1.25, "400 K": 1.39, "500 K": 1.48, "600 K": 1.53}}, "dielectric_response": {"method": "Perturbation theory in r²SCAN+rVV10 by our DFT code, on a shifted 2×2×2 mesh, with the ions' part from the harmonic modes at Γ. One soft mode can dominate that part in a cell.", "known_error": "These weren't themselves checked against measurements. In 356 oxide cells both constants were a median 2% above those of a method in VASP, whose static constant erred by about 25% against measured oxides. That one was 1.6 to 1.8 times too high for five of nine films with much La or Zr, and only 0.4 to 0.6 of the four highest measured constants, those of Nb₂O₅, SrTa₂O₆, LaLuO₃ and a bismuth borate.", "electronic_dielectric_constant": 3.06, "static_dielectric_constant": 10.4, "mean_born_charges_e": {"Al": 2.74, "O": -1.94, "Y": 3.6}}, "run_times": ["r²SCAN+rVV10 relaxation, perturbation theory with a field and Allen–Feldman sums in our DFT code (100 atoms): 397 s on 16 vCPUs (AMD EPYC)."]}